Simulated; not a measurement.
{"formula": "RbSn2(PO4)3", "space_group": "R-3", "property": "spin–orbit splittings at the band edges", "method": {"name": "r²SCAN with spin–orbit coupling", "program": "dft", "known_error": "In our tests on 11 semiconductors with no atom heavier than tellurium, r²SCAN's split-off energies were typically 5% under the measured ones (in Carrier and Wei, arXiv:cond-mat/0403409), while its gaps are usually too narrow, and its spin splittings have had only one test against measurement (Sakano et al., arXiv:1205.3005)."}, "notes": ["The bands, and so the gap, were made self-consistent with spin–orbit coupling, with no atom moved.", "The crystal has an inversion, which with time reversal keeps every level twofold, so no band's spins are split.", "The remaining notes are on the crystal's structure and ground state.", "The gap in r²SCAN is typically 20 to 30% too narrow, by our tests."], "values": {"r²SCAN_gap_without_the_coupling_eV": 4.54, "r²SCAN_gap_with_the_coupling_eV": 4.54, "valence_top_at": "Γ", "conduction_bottom_at": "Γ", "valence_spin_splitting_meV": 0, "valence_spin_splitting_coefficient_α_eV_Å": 0, "conduction_spin_splitting_meV": 0, "conduction_spin_splitting_coefficient_α_eV_Å": 0}, "structure": {"cell": {"a": 8.332, "c": 24.115}, "sites": [["Rb", "3a", 0, 0, 0], ["Rb", "3b", 0, 0, 0.5], ["Sn", "6c", 0, 0, 0.1493], ["Sn", "6c", 0, 0, 0.3443], ["P", "18f", 0.0017, 0.2894, 0.2505], ["O", "18f", 0.0299, 0.8265, 0.0955], ["O", "18f", 0.0392, 0.2174, 0.1965], ["O", "18f", 0.0743, 0.8557, 0.3964], ["O", "18f", 0.0896, 0.8593, 0.7042]], "relaxed_in": "r²SCAN", "starting_structure": "a measured one from the Crystallography Open Database"}, "ground_state": {"method": "r²SCAN", "program": "dft", "energy_above_hull_meV_per_atom": 0, "magnetic_order": "none"}, "notes_on_the_results": {"notes": ["Without the coupling, neither edge is a threefold level that lies clear of the other bands, so no split-off energy is given."]}, "run_times": {"this_property": ["r²SCAN+SOC single point with band energies (36 atoms, 25 k-points, with a search for the band edges over many further k-points): 31 s on 16 vCPUs (AMD EPYC)."]}}